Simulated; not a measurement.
{"material": "amorphous SiO₂/largely crystalline HfO₂ with an oxide layer of 75% Th and 25% Ge", "family": "dipole layers between amorphous silica and largely crystalline hafnia", "design": {"dopant": "Ge", "codopant": "Th", "share": 75}, "added_cations_1e14_per_cm2": {"Ge": 1.81, "Th": 5.44}, "method": "Learned potentials made this structure. NEP89 quenched the two films, and PET-MAD relaxed them, and then, with every mass set to 25 u, melted the middle of the stack at 5000 K, held it at 3200 K for 4.5 ps, cooled it to 1400 K in 9 ps and then to 100 K, and relaxed it. r²SCAN at 500 eV (PAW, Γ point, dipole correction) then relaxed it for up to 12 steps, towards 0.12 eV/Å. Atoms tagged 0 stayed where the potentials put them, and those tagged 2 moved as one body. The undoped stacks' and crystalline oxides' values were calculated beforehand in the DFT code, with the same PAW files. A threshold shift is the vacuum step of a blank, which is the same stack with a layer of HfO₂, less this stack's.", "check_against_measurements": "This method missed its check: for six elements, differences between mean shifts were 0.32 V off, where 0.25 was allowed and predicting no change gives 0.44. That supports a large change's direction, and not its size. The other quantities are unchecked. No measured shift was compared for Ge. No measured shift was compared for Th.", "limits": "There is no silicon channel, gate metal or fixed charge, and the layer was put at the interface by hand. The potentials have no explicit long-range electrostatics. PET-MAD's energies favour large dipoles more than r²SCAN's do, so it probably exaggerates differences between layers. The slab's free faces can set its gap. The melt's height is fixed by an assumed volume for each oxide, which the added thickness mostly repeats.", "note": "This is one small glass. Its step scatters from glass to glass by 0.6 to 1.2 V, depending on the layer, so only the mean of many is a prediction. A state's shares are as the DFT code divides it among the atoms, and another division would give other shares.", "zero_of_the_shifts": "The blank only adds HfO₂ to HfO₂, which should shift nothing, yet its vacuum step lies 0.26 ± 0.05 V from that of the stack with no layer, for an unknown cause. So the zero of these shifts is unsure by about that much, and those from the blank were mostly more negative than the measured ones.", "threshold_shift_of_all_cells_V": {"mean": -0.305, "standard_error": 0.062, "cells": 126, "mean_from_the_stack_with_no_layer": -0.036}, "r2SCAN": {"vacuum_step_hafnia_less_silica_eV": -2.023, "slab_gap_eV": 3.961, "highest_filled_state_shares": {"O": 0.95, "Si": 0.05, "Hf": 0.0, "Ge": 0.0, "Th": 0.0}, "lowest_empty_state_shares": {"O": 0.4, "Si": 0.0, "Hf": 0.47, "Ge": 0.01, "Th": 0.11}, "threshold_shift_V": 1.275, "largest_force_left_eV_per_angstrom": 0.062, "dopants": {"Ge": {"effective_coordination_number": 3.93, "oxygen_bond_angstrom": 1.759, "share_of_its_oxygens_on_Si": 0.0, "share_of_its_oxygens_on_Hf": 0.75}, "Th": {"effective_coordination_number": 5.24, "oxygen_bond_angstrom": 2.317, "share_of_its_oxygens_on_Si": 0.31, "share_of_its_oxygens_on_Hf": 0.5}}, "Si_O_Si_bridges": 45, "oxygens_on_one_Si": 7, "O_O_bonds": 0}, "structure_from_the_learned_potentials": {"cell_angstrom": [10.5, 10.5, 30.0], "elements": "O Si Si O Si Si O O O O O O O O Si Si O Si O O Si O Si O O O O O O O O O Si Si Si Si O Si O O O O O O O O O Si Si Si O O Si O Si Si Si O O Si O Si O O O O O O O O Si O O O O Hf O Hf Hf O O Hf O O Hf O O O O O O O O O Hf O O O O Hf Hf O Hf Hf Hf O O Hf O Hf O O Hf Hf Hf O Hf O Hf Hf O Hf O O O O O O O O O O O O Hf O O Hf O O Hf Hf O O O Ge O Th O Th O Th O O Th O O Th O Ge Th O O O O O O O", "tags": "001111010100100111101010100001111000001110011111100001000101111000001001212112212111211222221112121212211222212222211212111111122121111222211212111111111111111111111111", "positions_angstrom": [[3.792, 8.636, 7.854], [7.759, 6.128, 6.121], [9.309, 1.004, 9.502], [3.996, 5.395, 15.602], [10.354, 8.773, 9.002], [2.031, 9.489, 11.086], [2.529, 9.743, 5.925], [4.077, 5.218, 10.05], [0.84, 8.974, 7.728], [9.649, 7.321, 9.262], [9.82, 1.981, 8.256], [0.315, 0.647, 6.236], [0.761, 8.853, 10.339], [5.934, 2.507, 5.83], [5.158, 8.145, 8.595], [5.441, 0.295, 12.14], [8.085, 3.442, 12.079], [3.22, 1.157, 9.242], [4.178, 1.339, 12.514], [5.305, 6.587, 8.213], [10.325, 0.208, 12.298], [7.894, 6.068, 7.732], [4.896, 5.237, 11.445], [7.062, 10.428, 5.785], [6.325, 3.172, 9.95], [6.581, 5.103, 5.673], [7.075, 1.338, 7.983], [5.059, 8.904, 5.547], [7.426, 7.683, 5.712], [5.155, 8.213, 10.194], [2.819, 8.156, 11.493], [5.75, 0.534, 10.614], [7.454, 4.067, 10.738], [0.003, 4.905, 6.26], [1.467, 10.311, 7.009], [2.9, 5.617, 6.054], [6.392, 8.9, 7.852], [5.436, 4.038, 6.138], [4.209, 3.987, 12.245], [2.102, 2.708, 12.896], [7.926, 1.409, 10.155], [0.161, 3.307, 6.106], [8.515, 2.015, 5.934], [6.492, 5.283, 11.287], [1.5, 10.309, 12.42], [10.318, 0.927, 10.812], [2.972, 2.411, 10.316], [6.301, 0.842, 14.777], [6.334, 1.571, 9.427], [7.073, 1.446, 6.364], [10.377, 5.223, 7.858], [4.625, 1.343, 8.562], [3.629, 8.592, 6.218], [8.657, 4.887, 9.924], [6.535, 8.962, 6.213], [9.963, 1.967, 6.636], [4.356, 5.309, 8.478], [9.365, 4.356, 18.443], [9.2, 5.596, 5.538], [3.344, 2.632, 11.866], [3.037, 10.366, 10.227], [4.409, 8.052, 11.621], [9.278, 9.959, 8.933], [1.372, 5.433, 5.586], [4.016, 4.548, 5.467], [2.956, 5.472, 7.679], [5.168, 4.098, 7.753], [2.117, 0.875, 8.083], [9.622, 9.26, 12.467], [3.246, 7.139, 5.646], [9.157, 5.873, 8.711], [9.345, 7.082, 14.727], [4.299, 7.507, 24.533], [6.654, 9.421, 18.273], [0.802, 10.321, 24.488], [4.723, 8.824, 18.908], [4.815, 0.11, 19.938], [0.801, 3.701, 22.998], [4.302, 8.953, 23.011], [7.778, 4.476, 15.963], [6.053, 5.116, 22.517], [2.609, 3.858, 19.734], [4.749, 0.486, 15.135], [6.628, 0.508, 13.206], [4.3, 3.7, 23.0], [9.714, 1.415, 17.3], [1.353, 6.0, 16.236], [6.053, 10.366, 22.527], [0.8, 5.066, 24.473], [7.799, 10.32, 24.488], [7.803, 5.068, 24.473], [2.551, 5.115, 22.517], [8.141, 9.056, 20.866], [10.253, 4.756, 13.344], [2.631, 0.155, 20.366], [7.798, 2.263, 24.529], [5.903, 7.339, 19.682], [7.798, 7.507, 24.532], [0.248, 6.447, 20.468], [6.05, 6.363, 24.103], [7.856, 8.019, 19.215], [4.299, 2.261, 24.531], [0.801, 8.954, 23.014], [9.563, 0.019, 20.446], [7.836, 0.575, 17.679], [2.552, 2.586, 22.716], [9.551, 7.84, 22.722], [7.801, 8.954, 23.012], [9.55, 10.366, 22.532], [6.241, 5.407, 20.364], [6.05, 7.84, 22.72], [2.55, 10.367, 22.529], [9.55, 6.361, 24.104], [9.549, 1.119, 24.112], [2.55, 6.362, 24.103], [0.844, 9.203, 20.912], [9.634, 4.855, 20.39], [0.801, 2.263, 24.528], [10.37, 7.357, 16.384], [6.05, 1.115, 24.11], [0.928, 7.911, 18.192], [3.103, 5.992, 17.306], [3.57, 8.597, 20.636], [3.283, 2.012, 20.079], [0.755, 0.771, 19.562], [6.34, 1.95, 17.898], [7.621, 3.84, 20.86], [9.55, 2.588, 22.718], [4.305, 10.319, 24.485], [1.405, 3.49, 18.179], [4.302, 5.066, 24.474], [2.767, 5.93, 19.396], [0.824, 3.759, 20.85], [2.685, 9.759, 18.561], [1.725, 7.554, 19.984], [9.552, 5.115, 22.516], [6.049, 2.587, 22.717], [7.8, 3.702, 22.999], [2.551, 7.841, 22.721], [4.665, 4.028, 20.722], [0.82, 10.034, 17.754], [2.551, 1.117, 24.111], [8.056, 1.148, 19.802], [0.801, 7.507, 24.532], [0.42, 9.189, 15.987], [0.61, 2.49, 17.043], [4.616, 6.596, 12.286], [5.876, 1.954, 20.152], [0.438, 3.27, 15.48], [2.664, 1.037, 14.569], [1.712, 1.086, 16.674], [10.03, 7.056, 12.733], [3.914, 4.187, 17.993], [6.531, 4.911, 18.342], [1.978, 4.751, 14.274], [4.901, 9.302, 12.507], [8.088, 6.278, 20.259], [5.34, 3.674, 16.34], [4.037, 7.67, 17.464], [8.113, 5.119, 17.533], [8.922, 3.136, 14.052], [6.56, 2.462, 14.813], [8.642, 6.87, 17.547], [7.393, 0.214, 15.782], [3.38, 2.901, 15.244], [1.488, 6.727, 13.404], [10.046, 1.257, 13.486], [9.307, 9.57, 18.549]]}, "structure_after_r2SCAN": {"cell_angstrom": [10.5, 10.5, 30.0], "elements": "O Si Si O Si Si O O O O O O O O Si Si O Si O O Si O Si O O O O O O O O O Si Si Si Si O Si O O O O O O O O O Si Si Si O O Si O Si Si Si O O Si O Si O O O O O O O O Si O O O O Hf O Hf Hf O O Hf O O Hf O O O O O O O O O Hf O O O O Hf Hf O Hf Hf Hf O O Hf O Hf O O Hf Hf Hf O Hf O Hf Hf O Hf O O O O O O O O O O O O Hf O O Hf O O Hf Hf O O O Ge O Th O Th O Th O O Th O O Th O Ge Th O O O O O O O", "tags": "001111010100100111101010100001111000001110011111100001000101111000001001212112212111211222221112121212211222212222211212111111122121111222211212111111111111111111111111", "positions_angstrom": [[3.792, 8.636, 7.854], [7.759, 6.128, 6.121], [9.3, 1.032, 9.506], [3.838, 5.713, 15.48], [10.365, 8.788, 9.016], [2.002, 9.553, 11.122], [2.529, 9.743, 5.925], [4.043, 5.289, 10.048], [0.84, 8.974, 7.728], [9.658, 7.325, 9.274], [9.82, 1.981, 8.256], [0.315, 0.647, 6.236], [0.75, 8.862, 10.375], [5.934, 2.507, 5.83], [5.158, 8.145, 8.595], [5.404, 0.395, 12.118], [8.027, 3.461, 12.056], [3.21, 1.198, 9.234], [4.119, 1.432, 12.449], [5.305, 6.587, 8.213], [10.29, 0.358, 12.302], [7.894, 6.068, 7.732], [4.889, 5.32, 11.423], [7.062, 10.428, 5.785], [6.296, 3.191, 9.927], [6.581, 5.103, 5.673], [7.075, 1.338, 7.983], [5.059, 8.904, 5.547], [7.426, 7.683, 5.712], [5.162, 8.254, 10.193], [2.844, 8.262, 11.534], [5.74, 0.552, 10.593], [7.426, 4.083, 10.708], [0.003, 4.905, 6.26], [1.467, 10.311, 7.009], [2.9, 5.617, 6.054], [6.392, 8.9, 7.852], [5.436, 4.038, 6.138], [4.205, 4.072, 12.218], [2.054, 2.863, 12.806], [7.912, 1.432, 10.149], [0.161, 3.307, 6.106], [8.515, 2.015, 5.934], [6.479, 5.329, 11.232], [1.447, 10.386, 12.437], [10.333, 1.024, 10.795], [2.97, 2.503, 10.25], [6.191, 1.123, 14.714], [6.315, 1.586, 9.41], [7.073, 1.446, 6.364], [10.377, 5.223, 7.858], [4.625, 1.343, 8.562], [3.629, 8.592, 6.218], [8.649, 4.901, 9.921], [6.535, 8.962, 6.213], [9.963, 1.967, 6.636], [4.356, 5.309, 8.478], [9.237, 4.848, 18.322], [9.2, 5.596, 5.538], [3.315, 2.742, 11.803], [2.988, 10.446, 10.258], [4.431, 8.143, 11.628], [9.287, 9.969, 8.969], [1.372, 5.433, 5.586], [4.016, 4.548, 5.467], [2.956, 5.472, 7.679], [5.168, 4.098, 7.753], [2.117, 0.875, 8.083], [9.51, 9.455, 12.431], [3.246, 7.139, 5.646], [9.157, 5.873, 8.711], [9.248, 7.324, 14.614], [4.153, 8.023, 24.421], [6.487, 9.853, 18.174], [0.656, 10.837, 24.376], [4.568, 9.242, 18.783], [4.615, 0.567, 19.752], [0.655, 4.217, 22.886], [4.156, 9.469, 22.899], [7.609, 4.794, 15.87], [5.908, 5.632, 22.405], [2.469, 4.29, 19.621], [4.66, 0.733, 15.1], [6.566, 0.715, 13.18], [4.155, 4.216, 22.888], [9.51, 1.863, 17.162], [1.245, 6.379, 16.119], [5.907, 10.882, 22.415], [0.654, 5.583, 24.361], [7.653, 10.837, 24.376], [7.657, 5.584, 24.361], [2.406, 5.631, 22.405], [7.991, 9.518, 20.755], [10.131, 4.958, 13.25], [2.475, 0.586, 20.228], [7.653, 2.779, 24.417], [5.745, 7.779, 19.576], [7.653, 8.024, 24.42], [0.09, 6.93, 20.389], [5.904, 6.879, 23.991], [7.706, 8.465, 19.101], [4.153, 2.777, 24.419], [0.655, 9.471, 22.902], [9.415, 0.476, 20.332], [7.669, 0.999, 17.599], [2.406, 3.102, 22.604], [9.405, 8.356, 22.61], [7.655, 9.47, 22.9], [9.404, 10.883, 22.42], [6.099, 5.864, 20.239], [5.904, 8.356, 22.608], [2.404, 10.883, 22.417], [9.404, 6.878, 23.991], [9.403, 1.636, 24.0], [2.405, 6.879, 23.991], [0.699, 9.675, 20.805], [9.49, 5.328, 20.273], [0.655, 2.779, 24.416], [10.226, 7.699, 16.247], [5.904, 1.632, 23.998], [0.686, 8.312, 18.103], [2.986, 6.382, 17.173], [3.431, 9.053, 20.534], [3.122, 2.456, 20.05], [0.596, 1.198, 19.402], [6.152, 2.341, 17.804], [7.491, 4.313, 20.761], [9.404, 3.104, 22.606], [4.159, 10.835, 24.373], [1.267, 3.851, 18.097], [4.156, 5.583, 24.362], [2.567, 6.358, 19.251], [0.677, 4.25, 20.742], [2.495, 10.105, 18.45], [1.568, 8.0, 19.859], [9.406, 5.631, 22.404], [5.903, 3.104, 22.605], [7.654, 4.218, 22.887], [2.406, 8.357, 22.609], [4.523, 4.486, 20.622], [0.63, 10.383, 17.631], [2.405, 1.634, 23.999], [7.896, 1.61, 19.717], [0.655, 8.023, 24.42], [0.289, 9.534, 15.86], [0.474, 2.846, 16.974], [4.639, 6.675, 12.282], [5.719, 2.382, 20.073], [0.327, 3.626, 15.413], [2.557, 1.265, 14.504], [1.538, 1.435, 16.584], [9.861, 7.223, 12.583], [3.776, 4.582, 17.907], [6.391, 5.322, 18.246], [1.852, 5.022, 14.172], [4.945, 9.383, 12.517], [7.936, 6.74, 20.14], [5.177, 3.984, 16.239], [3.905, 8.069, 17.335], [7.948, 5.541, 17.395], [8.845, 3.312, 14.038], [6.419, 2.746, 14.721], [8.448, 7.301, 17.405], [7.321, 0.551, 15.712], [3.258, 3.168, 15.169], [1.343, 6.929, 13.231], [10.066, 1.442, 13.475], [9.128, 10.02, 18.447]]}, "run_times": ["melt and quench of 2 cells with the learned potential PET-MAD, 64 runs (168 atoms): 3,576 to 6,918 s each on 4 vCPUs (AMD EPYC, Intel Xeon).", "r²SCAN relaxation, 127 runs (168 atoms): 183 to 1,219 s each on 16 vCPUs (AMD EPYC, Intel Xeon).", "HSE06 single point, 4 runs (168 atoms): 518 to 1,259 s each on 16 vCPUs (AMD EPYC, Intel Xeon)."]}